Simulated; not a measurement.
{"material": "amorphous Ge₁₃S₄₉Se₂₇Te₁₁", "nominal_atomic_percent": {"Ge": 13.0, "S": 49.0, "Se": 27.0, "Te": 11.0}, "how_its_cells_were_made": "A learned potential (a NEP) cooled 6 melts of about 100 atoms (starting temperature 1200 K) at 0.7 K/ps, under 0.3 GPa, and another, PET-MAD, annealed them. VASP, in r²SCAN+rVV10 without spin, then relaxed each glass's atoms and volume at 0 K. The melts were cooled under a load, which was chosen to bring six trial glasses near their measured densities. So fast a quench leaves more disorder than a real glass has, and the composition may really crystallise or unmix.", "cell": "Number 5 of 6. One cell's values scatter about the glass's.", "atoms_in_the_cell": {"Ge": 13, "S": 49, "Se": 27, "Te": 11}, "structure": {"method": "A learned potential's quench, last relaxed in r²SCAN+rVV10 by our DFT code.", "cubic_cell_side_angstrom": 14.39, "positions_angstrom": {"Ge": [[5.89, 7.18, 14.09], [4.74, 6.75, 2.42], [10.81, 9.89, 6.56], [11.39, 3.2, 3.23], [14.27, 0.1, 6.51], [10.98, 2.22, 11.97], [7.69, 1.99, 11.27], [1.07, 0.21, 12.53], [0.36, 12.06, 0.14], [14.01, 7.24, 9.46], [7.31, 11.44, 2.25], [11.06, 1.53, 5.71], [1.58, 11.98, 5.02]], "S": [[3.85, 4.18, 11.94], [12.28, 0.64, 7.35], [0.81, 2.32, 11.81], [12.03, 7.56, 10.51], [11.34, 0.97, 3.57], [0.69, 14.27, 0.33], [5.63, 10.33, 3.28], [5.88, 1.28, 12.36], [9.04, 2.89, 12.79], [13.01, 10.58, 9.12], [9.23, 11.01, 7.61], [8.84, 10.09, 1.33], [3.0, 12.52, 3.39], [4.16, 5.94, 0.41], [2.63, 12.74, 6.86], [2.31, 4.19, 3.21], [14.13, 13.21, 4.67], [3.53, 4.72, 4.78], [8.85, 0.46, 10.09], [2.57, 2.23, 2.65], [11.16, 7.71, 6.96], [7.07, 3.51, 9.74], [10.72, 9.98, 4.33], [8.16, 12.69, 3.91], [7.28, 5.98, 12.84], [9.87, 11.64, 0.4], [2.37, 11.06, 14.32], [7.77, 1.53, 5.1], [12.29, 1.74, 13.7], [11.33, 3.74, 5.42], [0.38, 7.49, 12.46], [4.07, 2.26, 1.21], [10.67, 0.19, 11.07], [13.65, 11.24, 1.9], [6.68, 7.68, 1.77], [5.18, 0.12, 8.87], [8.84, 3.62, 8.69], [0.93, 6.2, 10.96], [0.91, 9.82, 5.13], [1.69, 4.75, 7.89], [5.36, 5.21, 3.93], [11.88, 3.63, 10.46], [4.92, 13.52, 1.16], [3.96, 7.8, 11.66], [12.62, 11.1, 7.17], [6.35, 2.34, 6.31], [3.12, 13.75, 12.08], [6.55, 12.58, 0.43], [9.12, 0.68, 6.42]], "Se": [[4.19, 9.8, 7.46], [9.03, 11.93, 12.79], [7.07, 10.22, 7.09], [2.61, 11.6, 12.19], [2.73, 7.91, 2.74], [5.21, 9.12, 12.89], [5.68, 1.06, 2.08], [13.73, 13.55, 11.31], [13.43, 11.53, 12.62], [5.28, 7.08, 9.97], [4.9, 0.7, 6.74], [13.86, 7.38, 1.37], [10.23, 4.96, 9.81], [3.9, 7.51, 8.18], [12.6, 7.01, 12.61], [10.38, 10.55, 11.39], [4.34, 2.26, 11.07], [0.96, 13.21, 8.23], [0.51, 9.44, 9.11], [2.74, 8.64, 5.04], [9.66, 4.1, 1.94], [4.89, 12.06, 4.46], [1.47, 2.6, 8.23], [13.51, 3.46, 2.12], [4.34, 10.88, 9.59], [1.32, 1.88, 5.97], [12.87, 3.84, 14.33]], "Te": [[10.01, 6.58, 2.7], [7.48, 8.32, 5.43], [12.66, 9.46, 0.52], [12.54, 6.92, 3.54], [1.86, 3.78, 13.37], [8.91, 6.68, 7.06], [10.53, 12.3, 3.8], [8.96, 7.71, 12.72], [13.91, 5.74, 7.36], [6.32, 12.43, 9.43], [8.63, 9.1, 10.29]]}}, "density": {"method": "The volume that VASP's r²SCAN+rVV10 gave after the learned potential's quench.", "known_error": "It was about 4% under the measured density in 32 chalcogenide glasses and films.", "g_per_cm3": 3.37}, "thermal_conductivity": {"method": "Calculated by the harmonic theory of Allen and Feldman, in r²SCAN+rVV10 without spin, by our plane-wave PAW DFT code. That relaxed the cell's atoms again at its volume, to 0.003 eV/Å, and found its force constants by perturbation theory, at 300 eV and Γ. They were interpolated to 4×4×4 wavevectors, with the long-ranged forces of the Born charges. A mode's diffusivity sums its couplings to the others by the heat flux, and we gave that sum's delta function a Gaussian's standard deviation of 0.47 meV, which is four spacings of the lower half of the modes. The modes have Bose–Einstein statistics, and the structure is frozen at every temperature. Anharmonicity, the long free paths of sound waves, any electrons' heat and a film's interfaces are left out.", "known_error": "It usually reads low, and it failed its check on changes. For about 35 chalcogenide glasses and films at room temperature, it gave a median of about 0.75 of the measured value, and 0.6 to 1.15 for eight in ten. Most bulk selenides read about 0.7, as did Ge₂Sb₂Te₅, the best-measured film, while one laboratory's films and two Te-rich glasses mostly read high. It followed the changes among bulk Ge–Ga–Se glasses, but among like tellurides it did worse than assuming none. Other temperatures are unchecked, and many such glasses soften or crystallise below 600 K.", "at_300_k_w_per_m_k": 0.121, "along_x_y_and_z_at_300_k_w_per_m_k": [0.135, 0.119, 0.108], "by_temperature_w_per_m_k": {"100 K": 0.109, "150 K": 0.115, "200 K": 0.118, "250 K": 0.12, "300 K": 0.121, "400 K": 0.122, "500 K": 0.122, "600 K": 0.122}}, "dielectric_response": {"method": "Perturbation theory in r²SCAN+rVV10 by our DFT code, on one shifted k-point, with the ions' part from the harmonic modes at Γ. One soft mode can dominate that part in a cell.", "known_error": "These weren't checked against measurements, and defect levels in a quenched cell's gap can inflate them. In 99 chalcogenide cells the electronic constant was a median 6% above that of a method in VASP, and the static one 9%.", "electronic_dielectric_constant": 5.87, "static_dielectric_constant": 7.4, "mean_born_charges_e": {"Ge": 2.51, "S": -0.77, "Se": -0.05, "Te": 0.58}}, "run_times": ["r²SCAN+rVV10 relaxation, perturbation theory with a field and Allen–Feldman sums in our DFT code (100 atoms): 920 s on 16 vCPUs (AMD EPYC)."]}